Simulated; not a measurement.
{"material": "amorphous LaAlO₃", "defect": "Si in place of O", "method": "These results are calculated by density functional theory, in the hybrid HSE06 unless a key names another functional. The film is modelled by 6 periodic cells, with no surface, which were chosen from 8 for a low energy and a wide gap. First the learned potential PET-MAD-S 1.6 quenched them from the melt at about 60 K/ps, with springs to keep hot anions from pairing. r²SCAN then aged each by keeping whichever of over 100 local disturbances lowered it, and r²SCAN+rVV10 relaxed it to zero stress. Plain r²SCAN then relaxed its atoms once more. Each site is a random O atom of a cell. The film only relaxes about the defect, and isn't melted or annealed with it, so an impurity that was there during growth may be bonded otherwise. Our plane-wave PAW DFT code relaxed each charge at fixed volume and spin, first in r²SCAN (500 eV) from distorted starts and from the neighbouring charges' structures, and then in HSE06 (450 eV) from the best of those, at the k-point (¼, ¼, ¼), with Γ too for the band edges. Spin–orbit coupling and zero-point motion are left out. Charged cells have Kumagai and Oba's correction, and vertical levels that of Gake et al., both in our own code, with the film's dielectric constants from perturbation theory in r²SCAN, at Γ in one to three of its cells.", "known_error": "In our tests, mostly on vacancies, H and main-group guests in oxides and nitrides, a site's thermodynamic level in HSE06 moved by 0.05 eV in VASP at the same structures (root mean square), by 0.2 in a cell four times as large, and by 0.2 with 60% more starts, which moved a mean of six sites by 0.1. Most hardly moved, and a few by 1 eV or more. Those starts moved HSE06's vertical levels by 0.4 eV, and formation energies in both HSE06 and r²SCAN by 0.2, apart from two sites in Si₃N₄. Where we compared them, HSE06's gaps of such cells lay from about 1.5 eV under measured ones (SiO₂ and AlN) to about 1 over (Nb₂O₅), so whether a level near an edge is in a real film's gap isn't settled.", "check_against_measurements": "In HSE06, eleven vertical levels in amorphous oxides were 0.9 eV from measured absorption, photoemission and detrapping energies (root mean square), which misses our bar of 0.6, though an absorption also has the attraction that these leave out. The error in a change was 1.2 eV, against 2.1 for predicting none. HSE06's thermodynamic levels in two silicate glasses failed against redox potentials in melts: under 80% of pairs were in order, and changes were worse than predicting none. A melt compensates each charge and these cells don't, and the errors follow the defect's charge, by about 1 eV for each unit.", "definitions": "A level is the Fermi level at which two relaxed charges are equal in energy, whatever barrier lies between them. A vertical level keeps the atoms of its first charge, and has no attraction between electron and hole. Each method's edges are its own highest filled and lowest empty levels of the same cell with nothing added. They can be tail states, and they and the film's own traps can lie on the miscoordinated atoms that a fast quench leaves. U is the level at which a charge gains an electron less that at which it loses one. It is given only at sites where every carrier is on or beside the defect, so its mean needn't be the difference of the mean levels. A carrier counts as spread if under about half of it lies in a sphere of 15 atoms' volume. So small a cell can't hold a shallow, hydrogen-like state. A state with no unpaired electron is spin-restricted. Each method has its own state of each charge, which is the lowest that it found, except that one with a spread carrier has to be 0.7 eV lower to count, and one with a carrier trapped elsewhere 0.5 eV. Charges that weren't tried can be lower, as the film itself can trap further carriers. A bond is any contact within 0.45 Å of the covalent radii's sum that no third atom bridges at over 80°. Formation energies have the Fermi level at the method's own valence edge, and exchange atoms with Si and O₂ molecules. They leave out what the glass itself gained, where undoing the defect shows a gain. An atom's spin or share is that in its Voronoi cell.", "charges_tried": ["+2", "+1", "0", "−1", "−2"], "site": "5 of 6", "place_angstrom": [6.43, 2.05, 4.0], "bonds_of_the_O_that_was_there_in_r2scan": "Al at 1.76, La at 2.43, La at 2.70, La at 2.80, La at 2.86 Å", "the_host_cells_atoms_by_number_of_bonds_in_r2scan": {"Al": {"4": 17, "5": 4}, "La": {"5": 2, "6": 3, "7": 13, "8": 3}, "O": {"3": 23, "4": 38, "5": 2}}, "structure_before_relaxing_made_from_the_r2scan_host": {"lattice_angstrom": [[12.096, -0.073, 0.108], [-0.079, 11.02, -0.047], [0.104, -0.046, 11.244]], "positions_angstrom": {"Al1": [0.77, 8.32, 5.55], "Al2": [2.89, 8.77, 4.11], "Al3": [4.6, 5.72, 1.09], "Al4": [5.71, 1.34, 2.55], "Al5": [9.34, 0.6, 2.74], "Al6": [5.94, 9.63, 8.11], "Al7": [11.64, 0.06, 6.78], "Al8": [9.26, 5.46, 4.61], "Al9": [7.1, 4.08, 8.03], "Al10": [11.42, 5.72, 6.35], "Al11": [1.93, 6.3, 7.54], "Al12": [6.08, 7.78, 10.46], "Al13": [5.08, 6.49, 6.6], "Al14": [11.59, 6.5, 3.32], "Al15": [3.02, 8.82, 7.15], "Al16": [7.51, 5.33, 10.33], "Al17": [8.92, 10.6, 7.87], "Al18": [7.37, 9.77, 1.69], "Al19": [12.08, 1.27, 9.54], "Al20": [9.85, -0.16, 10.96], "Al21": [2.77, 9.16, 10.23], "La22": [2.31, 1.0, 4.18], "La23": [10.64, 4.57, 9.66], "La24": [2.7, 2.01, 0.45], "La25": [9.86, 9.1, 4.39], "La26": [9.48, 7.28, 0.85], "La27": [8.74, 2.22, 5.39], "La28": [1.43, 6.04, 11.43], "La29": [11.6, 3.18, 2.11], "La30": [7.63, 3.83, 2.19], "La31": [2.76, 5.39, 3.71], "La32": [8.23, 7.25, 7.61], "La33": [3.66, 0.78, 8.26], "La34": [4.22, 4.38, 9.4], "La35": [6.47, 6.92, 3.92], "La36": [6.75, 1.45, 10.27], "La37": [4.19, 9.48, 1.5], "La38": [0.3, 10.07, 1.31], "La39": [5.9, 10.49, 5.09], "La40": [1.32, 3.11, 7.17], "La41": [5.02, 3.24, 5.57], "La42": [11.62, 8.39, 9.1], "O43": [11.49, 2.68, 8.63], "O44": [7.3, 10.29, 7.16], "O45": [4.6, 9.65, 7.0], "O46": [2.32, 9.49, 5.63], "O47": [11.35, 8.01, 2.48], "O48": [9.45, 2.34, 2.91], "O49": [8.75, 7.04, 5.16], "O50": [3.62, 3.14, 7.52], "O51": [7.16, 2.69, 7.01], "O52": [4.24, 8.27, 10.6], "O53": [6.11, 10.66, 2.53], "O54": [11.71, 9.58, 5.78], "O55": [2.76, 3.28, 4.66], "O56": [4.47, 2.16, 10.04], "O57": [4.62, 8.75, 3.91], "O58": [11.27, 0.91, 11.1], "O59": [-0.23, -0.1, 8.42], "O60": [3.54, 6.91, 1.84], "O61": [8.41, 5.06, 8.61], "O62": [12.29, 3.92, 11.41], "O63": [4.32, 0.97, 5.65], "O64": [11.53, 6.98, 5.07], "O65": [2.51, 9.65, 8.6], "O66": [7.77, 4.57, 4.43], "O67": [1.98, 5.44, 9.04], "O68": [6.65, 3.78, 9.73], "O69": [1.1, 1.65, 2.17], "O70": [12.77, 1.2, 6.09], "O71": [11.29, 6.51, 10.73], "O72": [5.56, -0.17, 9.3], "O73": [1.31, 8.35, 10.8], "O74": [10.83, -0.25, 2.89], "O75": [5.66, 6.04, -0.34], "O76": [2.19, 9.79, 2.88], "O77": [5.73, 5.24, 2.34], "O78": [1.04, 5.3, 6.37], "O79": [2.63, 10.62, 0.06], "O80": [8.4, 11.07, 4.15], "O81": [8.85, 0.26, 9.56], "O82": [6.43, 9.0, 0.47], "O83": [10.46, 9.27, 11.1], "O84": [8.1, 8.48, 2.64], "O85": [10.34, 4.51, 5.63], "O86": [10.87, 6.28, 7.9], "O87": [10.03, 5.63, 3.01], "O88": [1.72, 1.71, 9.43], "O89": [9.61, 9.0, 7.96], "O90": [6.29, 7.61, 6.07], "O91": [1.84, 7.41, 4.37], "O92": [8.64, 4.79, 0.24], "O93": [3.54, 7.05, 7.26], "O94": [5.81, 5.16, 7.52], "O95": [4.0, 1.18, 2.36], "O96": [3.38, 4.54, 0.5], "O97": [6.25, 8.08, 8.74], "O98": [9.91, 0.51, 6.69], "O99": [7.94, 7.06, 10.34], "O100": [1.18, 7.84, 7.22], "O101": [4.66, 5.67, 5.09], "O102": [8.62, 0.02, 1.17], "O103": [6.44, 2.14, 1.2], "O104": [12.73, 5.33, 2.68], "Si105": [6.43, 2.05, 4.0]}}, "gap_in_hse06_ev": 5.19, "gap_in_r2scan_ev": 4.09, "levels": [{"charges": "+2/+1", "above_valence_edge_in_hse06_ev": 4.45, "below_conduction_edge_in_hse06_ev": 0.74, "above_valence_edge_in_r2scan_ev": 3.79}, {"charges": "+1/0", "above_valence_edge_in_hse06_ev": 3.27, "below_conduction_edge_in_hse06_ev": 1.92, "above_valence_edge_in_r2scan_ev": 2.53}, {"charges": "0/−1", "above_valence_edge_in_hse06_ev": 4.8, "below_conduction_edge_in_hse06_ev": 0.39, "above_valence_edge_in_r2scan_ev": 3.9, "notes_on_hse06": ["Here the spin changes on the atoms beside the Si, and hardly on the Si itself."]}, {"charges": "−1/−2", "above_valence_edge_in_hse06_ev": 4.21, "below_conduction_edge_in_hse06_ev": 0.99, "above_valence_edge_in_r2scan_ev": 3.53, "notes_on_hse06": ["Here the spin changes on the atoms beside the Si, and hardly on the Si itself."]}, {"charges": "+2/0", "above_valence_edge_in_hse06_ev": 3.86, "below_conduction_edge_in_hse06_ev": 1.33, "above_valence_edge_in_r2scan_ev": 3.16}, {"charges": "0/−2", "above_valence_edge_in_hse06_ev": 4.51, "below_conduction_edge_in_hse06_ev": 0.69, "above_valence_edge_in_r2scan_ev": 3.72}], "vertical_levels": [{"from_charge": "+1", "to_charge": "+2", "above_valence_edge_in_hse06_ev": 1.52, "below_conduction_edge_in_hse06_ev": 3.68}, {"from_charge": "+1", "to_charge": "0", "above_valence_edge_in_hse06_ev": 4.38, "below_conduction_edge_in_hse06_ev": 0.81}, {"from_charge": "0", "to_charge": "+1", "above_valence_edge_in_hse06_ev": 1.95, "below_conduction_edge_in_hse06_ev": 3.24}, {"from_charge": "0", "to_charge": "−1", "above_valence_edge_in_hse06_ev": 5.58, "below_conduction_edge_in_hse06_ev": -0.38, "notes_on_hse06": ["Here it lies within the conduction band."]}, {"from_charge": "−1", "to_charge": "0", "above_valence_edge_in_hse06_ev": 3.92, "below_conduction_edge_in_hse06_ev": 1.27}, {"from_charge": "−1", "to_charge": "−2", "above_valence_edge_in_hse06_ev": 5.76, "below_conduction_edge_in_hse06_ev": -0.56, "notes_on_hse06": ["Here it lies within the conduction band."]}, {"from_charge": "−2", "to_charge": "−1", "above_valence_edge_in_hse06_ev": 2.81, "below_conduction_edge_in_hse06_ev": 2.38}], "u_by_charge_in_hse06_ev": {"+1": -1.18, "0": 1.53, "−1": -0.6}, "gained_by_the_glass_itself_in_r2scan_ev": 0.11, "states_in_hse06": [{"charge": "+2", "unpaired_electrons": 0, "carriers": "on or beside the defect", "lowest_of_the_charges_tried_at_fermi_levels": "below 3.86 eV", "formation_energy_in_r2scan_ev": 1.01, "correction_included_in_hse06_ev": 0.41, "bonds_of_the_added_Si": "O at 1.67, O at 1.72, Al at 2.69, La at 3.02, La at 3.09 Å", "new_bonds_between_anions": ["O53–Si105 at 1.72 Å", "O80–Si105 at 1.67 Å"], "shortest_new_or_shortened_unbridged_contacts_between_the_films_cations": ["Al4–La41 at 3.54 Å"], "unpaired_electrons_tried_in_either_method": [0, 2], "starts": {"HSE06": 1, "r²SCAN": 19}, "largest_force_ev_per_angstrom": 0.029, "relaxed_positions_of_atoms_that_moved_over_0.15_angstrom": {"Al1": [1.15, 8.5, 5.32], "Al2": [3.24, 8.2, 3.06], "Al3": [4.4, 5.54, 1.18], "Al4": [5.23, 2.68, 2.25], "Al5": [9.45, 0.84, 2.22], "Al6": [5.99, 9.64, 8.49], "Al7": [11.61, 0.04, 6.43], "Al8": [9.45, 5.36, 4.71], "Al9": [7.17, 4.21, 8.21], "Al10": [11.68, 5.88, 6.31], "Al12": [5.6, 7.98, 10.75], "Al16": [7.26, 5.55, 10.91], "Al17": [8.89, 10.44, 7.67], "Al19": [11.87, 1.21, 9.23], "Al20": [9.76, -0.31, 10.73], "Al21": [2.49, 9.26, 10.33], "La22": [2.31, 0.84, 4.18], "La23": [10.49, 4.72, 9.44], "La24": [2.21, 2.29, 0.21], "La25": [9.97, 8.99, 4.36], "La27": [9.2, 2.67, 6.4], "La29": [11.8, 3.24, 2.48], "La30": [8.02, 3.65, 2.37], "La31": [2.77, 5.24, 4.03], "La33": [3.58, 0.76, 8.46], "La35": [6.6, 6.83, 3.84], "La36": [6.84, 1.64, 10.12], "La37": [4.37, 10.59, 1.07], "La39": [5.35, 9.96, 5.38], "La40": [1.3, 3.08, 6.96], "La41": [5.11, 2.94, 5.78], "La42": [11.7, 8.51, 8.96], "O43": [11.08, 2.6, 8.35], "O44": [7.2, 10.06, 7.29], "O45": [4.54, 9.6, 7.51], "O46": [2.64, 9.53, 5.65], "O48": [9.83, 2.44, 1.63], "O51": [6.99, 2.6, 7.56], "O52": [3.96, 8.52, 10.85], "O53": [6.29, 10.85, 2.81], "O54": [12.01, 9.71, 5.35], "O55": [2.63, 3.1, 4.75], "O57": [4.89, 8.38, 3.66], "O58": [11.3, 0.58, 10.79], "O59": [-0.28, -0.13, 8.04], "O60": [3.44, 6.74, 2.02], "O61": [8.75, 4.68, 7.73], "O62": [12.65, 3.69, 11.72], "O63": [4.15, 0.89, 5.83], "O64": [11.65, 7.09, 5.03], "O65": [2.24, 9.56, 8.65], "O66": [8.17, 4.15, 4.65], "O68": [6.94, 4.09, 9.96], "O69": [1.01, 1.41, 2.17], "O70": [12.53, 1.37, 5.75], "O71": [11.27, 6.19, 10.96], "O72": [5.58, -0.19, 9.72], "O73": [1.07, 8.45, 10.91], "O74": [10.59, -0.29, 2.83], "O75": [5.49, 6.26, -0.08], "O76": [2.65, 9.76, 2.47], "O77": [5.1, 4.47, 2.38], "O78": [1.28, 5.34, 6.24], "O79": [2.41, 10.92, -0.19], "O80": [8.3, 12.4, 3.48], "O81": [8.86, 0.22, 9.31], "O82": [6.29, 9.0, 0.72], "O83": [10.24, 9.07, 10.8], "O84": [8.15, 8.6, 2.81], "O85": [10.72, 4.54, 5.67], "O86": [11.18, 6.29, 7.92], "O87": [10.19, 5.5, 3.1], "O88": [1.48, 1.82, 9.1], "O89": [9.67, 8.86, 7.66], "O91": [1.99, 7.53, 4.1], "O92": [7.73, 5.67, 1.31], "O94": [5.92, 5.32, 7.71], "O95": [3.84, 1.67, 2.07], "O96": [3.24, 4.62, 0.27], "O97": [6.37, 8.1, 9.2], "O98": [9.81, 0.27, 6.37], "O99": [8.55, 6.31, 10.03], "O100": [1.25, 7.86, 7.03], "O101": [4.85, 5.43, 5.15], "O102": [8.55, -0.08, 0.95], "O103": [6.48, 2.36, 1.04], "O104": [12.88, 5.37, 2.76], "Si105": [6.76, 1.16, 3.87]}}, {"charge": "+1", "unpaired_electrons": 1, "carriers": "on or beside the defect", "formation_energy_in_r2scan_ev": 4.8, "correction_included_in_hse06_ev": 0.11, "bonds_of_the_added_Si": "O at 1.69, Al at 2.64, La at 3.05, La at 3.06, La at 3.13, La at 3.14 Å", "new_bonds_between_anions": ["O80–Si105 at 1.69 Å"], "atoms_with_most_spin": [{"atom": "Si105", "spin": 0.59}], "other_minima": [{"uncorrected_energy_over_this_in_hse06_ev": 0.1, "unpaired_electrons": 1}], "unpaired_electrons_tried_in_either_method": [1, 3], "starts": {"HSE06": 2, "r²SCAN": 20}, "largest_force_ev_per_angstrom": 0.041, "relaxed_positions_of_atoms_that_moved_over_0.15_angstrom": {"Al2": [2.78, 8.68, 4.01], "Al3": [4.46, 5.8, 1.11], "Al5": [9.35, 0.72, 2.46], "Al8": [9.43, 5.54, 4.51], "Al9": [7.17, 4.15, 8.35], "Al12": [5.7, 7.97, 10.47], "Al14": [11.99, 6.65, 3.44], "Al16": [7.37, 5.63, 10.84], "Al17": [8.9, 10.45, 7.79], "Al21": [2.57, 9.32, 10.2], "La23": [10.55, 4.74, 9.69], "La26": [9.66, 7.33, 1.05], "La27": [9.32, 2.69, 6.68], "La29": [11.61, 3.38, 2.21], "La30": [7.49, 3.75, 2.25], "La31": [2.99, 5.32, 3.75], "La32": [8.29, 7.09, 7.58], "La35": [6.6, 6.8, 3.89], "La39": [5.65, 10.12, 5.2], "La41": [5.09, 3.05, 5.76], "O43": [11.22, 2.66, 8.48], "O44": [7.29, 10.15, 7.11], "O45": [4.6, 9.55, 7.19], "O46": [2.41, 9.32, 5.61], "O47": [11.47, 8.12, 2.58], "O48": [9.45, 2.43, 2.26], "O51": [6.96, 2.55, 7.75], "O52": [4.04, 8.44, 10.51], "O53": [6.0, 10.52, 2.52], "O55": [2.94, 3.23, 4.64], "O57": [4.5, 8.51, 3.83], "O60": [3.35, 7.01, 1.66], "O61": [8.75, 4.6, 7.85], "O62": [12.14, 4.01, 11.44], "O65": [2.41, 9.75, 8.55], "O66": [7.85, 4.79, 4.28], "O68": [7.07, 4.04, 10.11], "O73": [1.21, 8.47, 10.82], "O75": [5.56, 6.27, -0.28], "O77": [5.31, 5.2, 2.5], "O79": [2.54, 10.76, 0.03], "O80": [8.25, 11.27, 3.82], "O82": [6.38, 8.84, 0.53], "O86": [11.01, 6.22, 7.95], "O87": [10.4, 5.71, 3.05], "O88": [1.6, 1.83, 9.34], "O89": [9.63, 8.87, 7.87], "O91": [1.63, 7.39, 4.2], "O92": [7.95, 5.67, 1.19], "O94": [5.94, 5.29, 7.81], "O97": [6.45, 8.09, 8.93], "O98": [9.91, 0.37, 6.62], "O99": [8.61, 6.43, 9.97], "O101": [4.79, 5.45, 5.27], "O102": [8.53, -0.05, 1.03], "O104": [12.97, 5.36, 2.68], "Si105": [7.41, 1.53, 4.46]}}, {"charge": "0", "unpaired_electrons": 0, "carriers": "on or beside the defect", "lowest_of_the_charges_tried_at_fermi_levels": "above 3.86 eV and below 4.51 eV", "formation_energy_in_r2scan_ev": 7.33, "bonds_of_the_added_Si": "O at 1.71, Al at 2.49, Al at 2.60, La at 3.02, La at 3.13, La at 3.51 Å", "new_bonds_between_anions": ["O80–Si105 at 1.71 Å"], "other_minima": [{"uncorrected_energy_over_this_in_hse06_ev": 0.21, "unpaired_electrons": 0}], "unpaired_electrons_tried_in_either_method": [0, 2], "starts": {"HSE06": 2, "r²SCAN": 29}, "largest_force_ev_per_angstrom": 0.026, "relaxed_positions_of_atoms_that_moved_over_0.15_angstrom": {"Al2": [2.75, 8.74, 4.06], "Al4": [5.76, 1.12, 2.5], "Al5": [9.2, 1.0, 2.23], "Al6": [5.98, 9.6, 8.28], "Al8": [9.45, 5.58, 4.53], "Al9": [7.15, 4.14, 8.27], "Al12": [5.64, 7.86, 10.45], "Al14": [11.96, 6.7, 3.43], "Al16": [7.37, 5.53, 10.84], "Al17": [8.89, 10.48, 7.79], "Al18": [7.34, 9.65, 1.56], "Al20": [9.81, -0.22, 10.82], "Al21": [2.56, 9.33, 10.23], "La23": [10.54, 4.7, 9.69], "La24": [2.87, 2.03, 0.58], "La25": [9.77, 9.27, 4.34], "La26": [9.66, 7.25, 1.05], "La27": [9.24, 2.71, 6.54], "La29": [11.65, 3.37, 2.13], "La30": [7.51, 3.66, 2.36], "La31": [2.97, 5.39, 3.77], "La32": [8.27, 7.11, 7.59], "La35": [6.6, 6.8, 3.9], "La38": [0.19, 10.27, 1.34], "La39": [5.7, 10.14, 5.23], "La41": [5.1, 3.07, 5.72], "O43": [11.28, 2.66, 8.53], "O44": [7.25, 10.18, 7.25], "O45": [4.57, 9.58, 7.23], "O47": [11.44, 8.18, 2.58], "O48": [9.51, 2.61, 1.6], "O51": [6.94, 2.58, 7.56], "O52": [3.97, 8.32, 10.51], "O53": [6.03, 10.42, 2.41], "O54": [11.76, 9.67, 5.66], "O55": [2.97, 3.26, 4.56], "O57": [4.46, 8.51, 3.86], "O58": [11.28, 0.75, 11.0], "O60": [3.4, 6.94, 1.68], "O61": [8.74, 4.61, 7.8], "O65": [2.39, 9.75, 8.58], "O66": [7.89, 4.78, 4.35], "O68": [7.05, 3.99, 10.03], "O72": [5.58, -0.22, 9.48], "O73": [1.17, 8.53, 10.88], "O74": [10.5, -0.02, 2.78], "O75": [5.56, 6.18, -0.28], "O77": [5.34, 5.15, 2.54], "O80": [7.86, 10.65, 4.51], "O81": [8.88, 0.26, 9.42], "O82": [6.35, 8.73, 0.47], "O85": [10.5, 4.55, 5.57], "O86": [11.02, 6.2, 7.96], "O87": [10.39, 5.74, 3.05], "O88": [1.65, 1.8, 9.32], "O91": [1.6, 7.45, 4.22], "O92": [7.94, 5.53, 1.18], "O94": [5.91, 5.3, 7.79], "O95": [4.02, 1.05, 2.46], "O97": [6.36, 8.03, 8.9], "O99": [8.59, 6.38, 9.98], "O101": [4.79, 5.49, 5.26], "O102": [8.43, -0.02, 0.9], "O103": [6.2, 2.11, 1.14], "O104": [12.95, 5.42, 2.66], "Si105": [7.72, 1.28, 4.21]}}, {"charge": "−1", "unpaired_electrons": 1, "carriers": "on or beside the defect", "formation_energy_in_r2scan_ev": 11.23, "correction_included_in_hse06_ev": 0.12, "bonds_of_the_added_Si": "O at 1.72, Al at 2.46, Al at 2.76, La at 3.03, La at 3.08, La at 3.43 Å", "new_bonds_between_anions": ["O80–Si105 at 1.72 Å"], "shortest_new_or_shortened_unbridged_contacts_between_the_films_cations": ["Al4–La41 at 3.59 Å"], "atoms_with_most_spin": [{"atom": "Al4", "spin": 0.2, "from_the_added_atom_angstrom": 2.8, "bonds": "O at 1.76, O at 1.77, O at 1.80, Si at 2.76, La at 3.59 Å"}, {"atom": "La41", "spin": 0.17, "from_the_added_atom_angstrom": 3.4, "bonds": "O at 2.29, O at 2.41, O at 2.51, O at 2.60, O at 2.69, Si at 3.43, Al at 3.59 Å"}, {"atom": "Si105", "spin": 0.12}], "unpaired_electrons_tried_in_either_method": [1], "starts": {"HSE06": 1, "r²SCAN": 22}, "largest_force_ev_per_angstrom": 0.017, "relaxed_positions_of_atoms_that_moved_over_0.15_angstrom": {"Al2": [2.79, 8.68, 4.0], "Al3": [4.44, 5.79, 1.12], "Al5": [9.19, 1.01, 2.24], "Al6": [5.99, 9.61, 8.26], "Al8": [9.42, 5.56, 4.56], "Al9": [7.16, 4.14, 8.31], "Al12": [5.64, 7.92, 10.47], "Al14": [11.95, 6.65, 3.44], "Al16": [7.33, 5.54, 10.89], "Al17": [8.9, 10.46, 7.8], "Al20": [9.81, -0.22, 10.83], "Al21": [2.54, 9.33, 10.2], "La25": [9.79, 9.23, 4.33], "La26": [9.61, 7.25, 1.05], "La27": [9.28, 2.67, 6.59], "La29": [11.6, 3.35, 2.17], "La30": [7.49, 3.63, 2.41], "La31": [2.97, 5.29, 3.78], "La32": [8.26, 7.08, 7.6], "La35": [6.58, 6.8, 3.87], "La37": [4.05, 9.58, 1.49], "La38": [0.17, 10.23, 1.32], "La39": [5.75, 10.15, 5.2], "La41": [5.23, 3.0, 5.69], "O43": [11.31, 2.65, 8.47], "O45": [4.6, 9.58, 7.2], "O46": [2.4, 9.34, 5.6], "O47": [11.45, 8.12, 2.56], "O48": [9.49, 2.6, 1.56], "O51": [6.94, 2.58, 7.61], "O52": [3.98, 8.41, 10.51], "O53": [6.0, 10.54, 2.46], "O54": [11.79, 9.62, 5.65], "O57": [4.5, 8.52, 3.81], "O58": [11.3, 0.74, 10.95], "O60": [3.3, 7.0, 1.64], "O61": [8.76, 4.6, 7.87], "O65": [2.42, 9.76, 8.54], "O66": [7.84, 4.77, 4.41], "O68": [7.0, 4.01, 10.06], "O72": [5.59, -0.21, 9.46], "O73": [1.15, 8.48, 10.8], "O74": [10.5, -0.06, 2.72], "O75": [5.54, 6.24, -0.27], "O77": [5.27, 5.26, 2.54], "O79": [2.48, 10.76, 0.02], "O80": [7.94, 10.6, 4.52], "O82": [6.32, 8.82, 0.51], "O85": [10.49, 4.55, 5.61], "O86": [11.0, 6.21, 7.98], "O87": [10.35, 5.71, 3.07], "O88": [1.67, 1.79, 9.28], "O91": [1.64, 7.38, 4.21], "O92": [7.87, 5.57, 1.25], "O94": [5.95, 5.32, 7.81], "O95": [3.92, 1.04, 2.28], "O97": [6.4, 8.07, 8.94], "O99": [8.58, 6.37, 10.03], "O101": [4.78, 5.43, 5.28], "O102": [8.43, -0.02, 0.9], "O103": [6.26, 2.1, 1.15], "O104": [12.93, 5.37, 2.68], "Si105": [7.82, 1.26, 4.27]}}, {"charge": "−2", "unpaired_electrons": 0, "lowest_of_the_charges_tried_at_fermi_levels": "above 4.51 eV", "formation_energy_in_r2scan_ev": 14.76, "correction_included_in_hse06_ev": 0.39, "bonds_of_the_added_Si": "Al at 2.40, Al at 2.51, La at 3.05, La at 3.07, La at 3.09, La at 3.35, La at 3.51 Å", "shortest_new_or_shortened_unbridged_contacts_between_the_films_cations": ["Al4–La39 at 3.33 Å"], "unpaired_electrons_tried_in_either_method": [0], "starts": {"HSE06": 1, "r²SCAN": 13}, "largest_force_ev_per_angstrom": 0.03, "relaxed_positions_of_atoms_that_moved_over_0.15_angstrom": {"Al2": [2.77, 8.68, 4.03], "Al4": [5.89, 1.08, 2.6], "Al5": [9.16, 1.0, 2.33], "Al6": [6.0, 9.57, 8.28], "Al7": [11.59, 0.0, 6.63], "Al8": [9.48, 5.57, 4.49], "Al9": [7.14, 4.08, 8.35], "Al12": [5.71, 7.81, 10.46], "Al13": [5.09, 6.31, 6.79], "Al14": [12.0, 6.56, 3.35], "Al16": [7.39, 5.53, 10.86], "Al17": [8.88, 10.47, 7.8], "Al18": [7.48, 9.68, 1.41], "Al19": [12.01, 1.35, 9.3], "Al20": [9.89, -0.08, 10.79], "Al21": [2.67, 9.37, 10.22], "La23": [10.59, 4.74, 9.57], "La24": [3.3, 2.01, 0.85], "La25": [9.44, 9.45, 4.38], "La26": [9.75, 7.23, 0.97], "La27": [9.22, 2.68, 6.49], "La28": [1.36, 6.23, 11.54], "La30": [7.45, 3.76, 2.34], "La31": [2.98, 5.29, 3.79], "La32": [8.32, 7.07, 7.57], "La34": [4.06, 4.4, 9.45], "La35": [6.62, 6.88, 4.06], "La38": [0.23, 10.22, 1.3], "La39": [5.68, 10.13, 5.24], "La40": [1.37, 3.05, 6.99], "La41": [5.09, 2.98, 5.77], "O43": [11.25, 2.71, 8.35], "O44": [7.25, 10.16, 7.22], "O45": [4.57, 9.53, 7.27], "O47": [11.84, 7.86, 2.18], "O48": [9.45, 2.62, 1.7], "O49": [8.92, 7.07, 5.19], "O51": [6.9, 2.52, 7.63], "O52": [4.07, 8.35, 10.5], "O53": [6.09, 10.45, 2.1], "O54": [11.71, 9.58, 5.61], "O57": [4.47, 8.48, 3.85], "O58": [11.32, 0.95, 10.89], "O59": [-0.28, -0.08, 8.25], "O60": [3.39, 6.97, 1.64], "O61": [8.68, 4.56, 7.76], "O62": [12.05, 4.17, 11.38], "O63": [4.09, 0.95, 5.95], "O65": [2.38, 9.73, 8.57], "O66": [7.91, 4.82, 4.31], "O68": [7.18, 3.93, 10.12], "O69": [1.31, 1.65, 2.09], "O70": [12.56, 1.26, 5.89], "O71": [11.43, 6.65, 10.56], "O72": [5.66, -0.23, 9.49], "O73": [1.26, 8.61, 10.86], "O74": [10.61, 0.09, 2.74], "O77": [5.25, 5.1, 2.57], "O79": [2.82, 10.81, 0.02], "O80": [7.29, 9.02, 4.34], "O81": [8.91, 0.34, 9.38], "O82": [6.51, 8.55, 0.5], "O84": [8.72, 8.8, 2.22], "O85": [10.51, 4.5, 5.53], "O87": [10.39, 5.73, 2.99], "O88": [1.63, 1.83, 9.04], "O90": [6.29, 7.4, 6.27], "O91": [1.69, 7.35, 4.22], "O92": [7.9, 5.67, 1.22], "O94": [5.85, 5.2, 7.95], "O95": [4.15, 0.95, 2.8], "O97": [6.45, 8.04, 8.95], "O98": [9.83, 0.32, 6.55], "O99": [8.64, 6.31, 9.97], "O101": [4.74, 5.37, 5.36], "O102": [8.46, 0.13, 0.8], "O103": [5.97, 2.15, 1.2], "O104": [12.99, 5.21, 2.72], "Si105": [7.61, 1.36, 4.26]}}]}